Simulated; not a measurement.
{"formula": "La4Bi2Te", "space_group": "I-42d", "property": "optical response and colour of a metal", "method": {"name": "r²SCAN+rVV10", "program": "dft", "known_error": "In our tests on 21 metals, its reflectance near 633 nm missed the measured one by 4 percentage points in the median, but by 19 to 28 in copper, TiN and AuAl₂, and in an earlier test by 38 in VN."}, "notes": ["The spectrum is that of independent particles, without local fields or spin–orbit coupling. The free electrons' damping isn't calculated, but taken as 0.1 eV. The transitions between bands are smeared by 0.1 eV, and their lifetimes, which would smooth peaks and dips, are left out.", "A reflectance is a flat surface's at normal incidence, and the colour is that of its mirror reflection in daylight. They and ε are means over polarisations. The film is free-standing and has that mean ε, and the sunlight is AM1.5G. The sphere is far smaller than the wavelength, and a value for a range is a mean over photon energy. The dip is the lowest clear local minimum from 390 to 750 nm, and its place is only rough.", "r²SCAN+rVV10 misplaces the f levels of La, so the transitions from or to them are unreliable.", "The lowest plasmon is taken as the first energy at which ε₁ rises through zero with an ε₂ under 2, or under 5 if that zero is sharp. The strongest peak of energy loss can lie far higher. Over 8 eV ε₁ often grazes zero, so the plasmon can be many eV wide, and another zero could have counted. Its energy hasn't been tested against measurement."], "values": {"unscreened_plasma_energy_of_free_electrons_eV": 1.69, "polarisation_of_plasmon_and_onset": "none, as they are those of the mean ε", "lowest_plasmon_eV": 11.4, "interband_onset_eV": null, "reflectance_percent": {"450 nm": 33, "550 nm": 31, "633 nm": 24, "650 nm": 26}, "permittivity_at_633_nm": {"ε1": 2.8, "ε2": 4.9}, "dip_in_reflectance": {"wavelength_nm": 620, "reflectance_percent": 23}, "interband_ε2": {"0.5 eV": 54, "0.75 eV": 48, "1 eV": 26, "1.25 eV": 16, "1.5 eV": 10, "2 eV": 4.9, "3 eV": 9.5, "5 eV": 9.8}, "colour_CIELAB": {"L*": 61, "a*": -6, "b*": -5, "C*": 8}, "sunlight_absorbed_by_an_opaque_piece_percent": 54, "daylight_through_a_10_nm_film_percent": 51, "width_of_hyperbolic_range_eV": 0.0, "absorption_of_a_small_sphere_in_water_um2_per_um3": {"400 to 700 nm": 14, "700 to 1350 nm": 12}, "mean_interband_ε2_from_800_to_2500_nm": 30}, "structure": {"cell": {"a": 9.729, "c": 9.803}, "sites": [["La", "16e", 0.0729, 0.183, 0.3019], ["Bi", "8d", 0.3796, 0.25, 0.125], ["Te", "4a", 0, 0, 0]], "relaxed_in": "r²SCAN+rVV10", "starting_structure": "a calculated one from the Alexandria database"}, "ground_state": {"method": "r²SCAN+rVV10", "program": "dft", "energy_above_hull_meV_per_atom": 47, "magnetic_order": "none"}, "notes_on_the_results": {"notes": ["The free electrons' plasma energy is 1.69 eV (1.7 across c and 1.8 along c). The mean ε₁ first rises through zero at 0.47 eV, but with an ε₂ of 58 that is too damped to count as a plasmon. The lowest zero that is sharp, or has little loss, is the plasmon at 11.40 eV.", "Up to 8 eV, the mean ε₂ of the transitions between bands has a local peak of 12 at 3.7 eV. It is already over 1 at 0.3 eV, the lowest energy that is looked at, so no onset is given. A clear window, in which it stays under 1 just above the plasmon, is looked for only where the plasmon lies under 5 eV.", "At 633 nm, depending on the polarisation, it reflects 22% across c and 27% along c, a contrast of 5 points.", "Between 0.5 and 5 eV, a small sphere of it in water absorbs with its most prominent peak at 1.80 eV, where its cross-section for each volume is 24 μm² per μm³ and ε is −0.65 + 5.9i for the polarisation that absorbs most. By 5 eV that cross-section has risen further, to 49. The sphere's plasmon needs ε₁ near −3.5 and a small ε₂.", "From 3.95 eV to 4.46 eV, ε₁ is negative for one polarisation and positive for another, and that is the widest of several such stretches. But to count as hyperbolic it has to be larger in size than ε₂ in both, and no such range is 0.05 eV wide. Within that stretch it comes nearest at 4.20 eV, where ε is 1.9 + 10i across c and −1.5 + 10i along c."]}, "run_times": {"this_property": ["r²SCAN+rVV10 single point with independent-particle optics (14 atoms, 5×5×5 k-mesh, 312 bands, k·p interpolation between the k-points): 5.6 min on 4 vCPUs (AMD EPYC)."]}}